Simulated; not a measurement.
{"formula": "Pb3CdF8", "space_group": "Pm-3m", "property": "effective masses", "method": {"name": "r²SCAN without spin–orbit coupling or phonons, as the bare bands' conductivity masses, averaged over each edge's carriers at 300 K", "program": "The DFT code and BoltzTraP2 26.3.1"}, "notes": ["The distance to the next band is the least at one k-point, among the states within 0.1 eV of the edge.", "Spin–orbit coupling on its heavy atoms can change the masses markedly.", "The remaining notes are on the crystal's structure and ground state.", "Without spin–orbit coupling, the gap in r²SCAN of a halide of Tl or Pb is typically about 10% too narrow.", "With spin–orbit coupling a gap in r²SCAN is usually too narrow, so it needn't be nearer the real one than the gap without."], "caution": "Some of these results are doubtful; see the notes after them.", "values": {"electron_mass_mₑ": 1.3, "electron_density_of_states_mass_mₑ": 1.4, "effective_density_of_conduction_states_at_300_K_per_cm3": 4e+19, "conduction_bottom_at": "R", "distance_to_the_next_conduction_band_eV": 0.79, "hole_mass_mₑ": 5.4, "hole_density_of_states_mass_mₑ": 11, "effective_density_of_valence_states_at_300_K_per_cm3": 8.9e+20, "valence_top_at": "R", "distance_to_the_next_valence_band_eV": 0.0}, "structure": {"cell": {"a": 5.782}, "sites": [["Pb", "3c", 0, 0.5, 0.5], ["Cd", "1a", 0, 0, 0], ["F", "8g", 0.2386, 0.2386, 0.2386]], "relaxed_in": "r²SCAN", "starting_structure": "a calculated one from the Alexandria database"}, "ground_state": {"method": "r²SCAN", "program": "dft", "energy_above_hull_meV_per_atom": 14, "magnetic_order": "none"}, "notes_on_the_results": {"notes": ["Three bands meet at the valence top, to within 5 meV."], "on_the_method": {"known_error": "We have no test on bands as narrow as its holes', whose masses depend strongly on the functional, and whose real carriers often hop as small polarons."}}, "run_times": {"this_property": ["r²SCAN single point with band energies, 2 runs (12 atoms, 54 k-points): 8 s (bands at 19 k-points) and 16 s (bands at 98 k-points) on 4 vCPUs (AMD EPYC).", "r²SCAN single point with band energies, 3 runs (12 atoms, 54 k-points): from 4 s (bands at 201 k-points) to 7 s (bands at 320 k-points) on 16 vCPUs (AMD EPYC), summing to 16 s.", "BoltzTraP2, band interpolation and Boltzmann transport (12 atoms, 5 bands, 286 irreducible k-points): 5 s on 4 vCPUs (AMD EPYC).", "Together these used 6.2 vCPU-minutes."]}}